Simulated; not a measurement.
{"formula": "YCu2GaSi", "space_group": "I4mm", "property": "optical response and colour of a metal", "method": {"name": "r²SCAN", "program": "dft", "known_error": "In our tests on 21 metals, its reflectance near 633 nm missed the measured one by 4 percentage points in the median, but by 19 to 28 in copper, TiN and AuAl₂, and in an earlier test by 38 in VN."}, "notes": ["The spectrum is that of independent particles, without local fields or spin–orbit coupling. The free electrons' damping isn't calculated, but taken as 0.1 eV. The transitions between bands are smeared by 0.1 eV, and their lifetimes, which would smooth peaks and dips, are left out.", "A reflectance is a flat surface's at normal incidence, and the colour is that of its mirror reflection in daylight. They and ε are means over polarisations. The film is free-standing and has that mean ε, and the sunlight is AM1.5G. The sphere is far smaller than the wavelength, and a value for a range is a mean over photon energy.", "r²SCAN puts the filled d bands of Cu too high, so any transitions from them begin too low, in a true metal by some tenths of an eV.", "The lowest plasmon is taken as the first energy at which ε₁ rises through zero with an ε₂ under 2, or under 5 if that zero is sharp. The strongest peak of energy loss can lie far higher. Over 8 eV ε₁ often grazes zero, so the plasmon can be many eV wide, and another zero could have counted. Its energy hasn't been tested against measurement."], "values": {"unscreened_plasma_energy_of_free_electrons_eV": 6.03, "least_unscreened_plasma_energy_over_polarisations_eV": 5.46, "polarisation_of_plasmon_and_onset": "along c", "lowest_plasmon_eV": 14.9, "interband_onset_eV": null, "reflectance_percent": {"450 nm": 44, "550 nm": 48, "633 nm": 48, "650 nm": 48}, "permittivity_at_633_nm": {"ε1": -0.17, "ε2": 14}, "interband_ε2": {"0.5 eV": 11, "0.75 eV": 22, "1 eV": 24, "1.25 eV": 16, "1.5 eV": 14, "2 eV": 14, "3 eV": 11, "5 eV": 9.1}, "plasmonic_quality_−ε1/ε2_at_633_nm": 0.01, "colour_CIELAB": {"L*": 75, "a*": 2, "b*": 5, "C*": 5}, "sunlight_absorbed_by_an_opaque_piece_percent": 41, "daylight_through_a_10_nm_film_percent": 34, "width_of_hyperbolic_range_eV": 0.0, "absorption_of_a_small_sphere_in_water_um2_per_um3": {"400 to 700 nm": 19, "700 to 1350 nm": 7.3}, "mean_interband_ε2_from_800_to_2500_nm": 18}, "structure": {"cell": {"a": 4.028, "c": 9.99}, "sites": [["Y", "2a", 0, 0, 0], ["Cu", "4b", 0, 0.5, 0.2423], ["Ga", "2a", 0, 0, 0.3785], ["Si", "2a", 0, 0, 0.6208]], "relaxed_in": "r²SCAN", "starting_structure": "a guess, made by putting other elements into another crystal's structure, and relaxing or resizing it with learned potentials"}, "ground_state": {"method": "r²SCAN", "program": "dft", "energy_above_hull_meV_per_atom": 0, "magnetic_order": "none"}, "notes_on_the_results": {"notes": ["The free electrons' plasma energy is 6.03 eV (5.5 across c and 7.0 along c). The plasmon is given for light polarised along c, where the crystal conducts best. That polarisation's ε₁ first rises through zero at 2.64 eV, but with an ε₂ of 10 that is too damped to count as a plasmon. The lowest zero that is sharp, or has little loss, is the plasmon at 14.90 eV.", "Up to 8 eV, the mean ε₂ of the transitions between bands has a local peak of 25 at 0.9 eV. For light polarised along c, the ε₂ of the transitions between bands is already over 1 at 0.3 eV, the lowest energy that is looked at, so no onset is given. A clear window, in which it stays under 1 just above the plasmon, is looked for only where the plasmon lies under 5 eV.", "At 633 nm, by axis, ε is 0.47 + 15i across c and −1.4 + 12i along c.", "The absorption of a small sphere of it in water has no strong, clear peak between 0.5 and 5 eV, but rises to 56 μm² per μm³ by 5 eV. The sphere's plasmon needs ε₁ near −3.5 and a small ε₂.", "From 3.77 eV to 4.30 eV, ε₁ is negative for one polarisation and positive for another, and that is the widest of several such stretches. But to count as hyperbolic it has to be larger in size than ε₂ in both, and no such range is 0.05 eV wide. Within that stretch it comes nearest at 4.12 eV, where ε is 0.61 + 11i across c and −0.50 + 9.5i along c."]}, "run_times": {"this_property": ["r²SCAN single point with independent-particle optics (5 atoms, 864 k-points, 30 empty bands): 6.6 min on 4 vCPUs (AMD EPYC)."]}}